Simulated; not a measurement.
{"material": "amorphous SiO₂/largely crystalline HfO₂ with an oxide layer of 75% Ho and 25% Ge", "family": "dipole layers between amorphous silica and largely crystalline hafnia", "design": {"dopant": "Ho", "codopant": "Ge", "share": 25}, "added_cations_1e14_per_cm2": {"Ge": 1.81, "Ho": 5.44}, "method": "Learned potentials made this structure. NEP89 quenched the two films, and PET-MAD relaxed them, and then, with every mass set to 25 u, melted the middle of the stack at 5000 K, held it at 3200 K for 4.5 ps, cooled it to 1400 K in 9 ps and then to 100 K, and relaxed it. r²SCAN in our DFT code at 500 eV (PAW, Γ point, dipole correction) then relaxed it for up to 12 steps, towards 0.12 eV/Å. Atoms tagged 0 stayed where the potentials put them, and those tagged 2 moved as one body. The undoped stacks' and crystalline oxides' values were calculated beforehand in our DFT code, with the same PAW files. A threshold shift is the vacuum step of a blank, which is the same stack with a layer of HfO₂, less this stack's. The learned potential is poor for open 4f shells, so it melted Y in place of Ho, and only the DFT relaxation tells the two apart. There Ho is trivalent, with its 4f electrons held in the core, so their levels are left out of the gap.", "check_against_measurements": "This method missed its check: for six elements, differences between mean shifts were 0.32 V off, where 0.25 was allowed and predicting no change gives 0.44. That supports a large change's direction, and not its size. The other quantities are unchecked. No measured shift was compared for Ge. No measured shift was compared for Ho.", "limits": "There is no silicon channel, gate metal or fixed charge, and the layer was put at the interface by hand. The potentials have no explicit long-range electrostatics. PET-MAD's energies favour large dipoles more than r²SCAN's do, so it probably exaggerates differences between layers. The slab's free faces can set its gap. The melt's height is fixed by an assumed volume for each oxide, which the added thickness mostly repeats.", "note": "This is one small glass. Its step scatters from glass to glass by 0.6 to 1.2 V, depending on the layer, so only the mean of many is a prediction. A state's shares are as our DFT code divides it among the atoms, and another division would give other shares.", "caution": "Some of these results are doubtful; see the notes after them.", "zero_of_the_shifts": "The blank only adds HfO₂ to HfO₂, which should shift nothing, yet its vacuum step lies 0.26 ± 0.05 V from that of the stack with no layer, for an unknown cause. So the zero of these shifts is unsure by about that much, and those from the blank were mostly more negative than the measured ones.", "threshold_shift_of_all_cells_V": {"mean": -0.332, "standard_error": 0.077, "cells": 127, "mean_from_the_stack_with_no_layer": -0.067}, "r2SCAN": {"vacuum_step_hafnia_less_silica_eV": -1.601, "slab_gap_eV": 4.264, "highest_filled_state_shares": {"O": 0.94, "Si": 0.0, "Hf": 0.03, "Ho": 0.03, "Ge": 0.0}, "lowest_empty_state_shares": {"O": 0.54, "Si": 0.01, "Hf": 0.23, "Ho": 0.03, "Ge": 0.19}, "threshold_shift_V": 0.325, "largest_force_left_eV_per_angstrom": 0.074, "dopants": {"Ge": {"effective_coordination_number": 4.44, "oxygen_bond_angstrom": 1.798, "share_of_its_oxygens_on_Si": 0.22, "share_of_its_oxygens_on_Hf": 0.78}, "Ho": {"effective_coordination_number": 5.11, "oxygen_bond_angstrom": 2.241, "share_of_its_oxygens_on_Si": 0.62, "share_of_its_oxygens_on_Hf": 0.46}}, "Si_O_Si_bridges": 40, "oxygens_on_one_Si": 16, "O_O_bonds": 0}, "structure_from_the_learned_potentials": {"cell_angstrom": [10.5, 10.5, 29.0], "elements": "O O O O O O Si O Si Si Si O O O O O Si Si Si O O O O O O Si Si Si O O O Si O O O O Si O O O O Si O O O O Si Si O O Si Si O O Si O O O O O Si Si Si Si O O O Si O O O Si O O Hf O O Hf Hf Hf O O O Hf O O O O Hf O O O Hf O O Hf O O O O Hf O Hf O O Hf O O O O O O Hf Hf Hf O Hf Hf O O O Hf Hf O Hf O O O Hf O Hf O O O O O O O O Hf Hf O O Hf Ho Ho O O O O O Ge Ho O Ho O O Ho O Ge O O O Ho O", "tags": "010001100100101110101101100111011110100001101111011100001100000110101010222211121121122122122121222111221222211122111111122211121211212121222211111111111111111111111", "positions_angstrom": [[2.609, 7.785, 8.153], [5.671, 2.521, 12.041], [5.663, 5.964, 8.37], [4.306, 8.141, 6.204], [8.296, 1.01, 6.041], [9.424, 5.977, 11.57], [7.376, 5.548, 15.209], [8.242, 5.737, 7.365], [5.286, 4.387, 8.303], [9.732, 4.294, 11.547], [10.488, 8.053, 6.318], [6.395, 3.799, 7.294], [3.195, 2.851, 11.361], [2.153, 3.563, 5.584], [5.228, 3.717, 9.773], [1.189, 9.833, 9.34], [2.219, 4.133, 11.446], [8.825, 5.439, 5.878], [1.277, 8.21, 9.016], [3.838, 4.085, 7.642], [4.704, 1.121, 9.99], [2.963, 5.287, 12.357], [0.274, 1.742, 5.874], [8.455, 8.312, 11.605], [7.544, 3.95, 15.198], [6.728, 1.001, 6.371], [0.624, 3.317, 6.119], [3.96, 0.268, 15.197], [7.912, 6.988, 9.53], [9.442, 0.058, 10.687], [6.477, 1.127, 7.999], [5.742, 0.233, 9.139], [0.73, 3.931, 12.123], [6.867, 10.054, 10.138], [7.003, 8.961, 14.977], [6.797, 8.0, 7.389], [0.62, 3.474, 9.255], [1.538, 8.068, 5.8], [9.853, 0.628, 8.069], [2.889, 5.972, 6.129], [6.051, 10.086, 5.947], [2.621, 5.66, 13.939], [0.77, 1.912, 9.74], [4.785, 4.361, 5.225], [4.064, 9.304, 15.935], [1.821, 4.396, 9.882], [6.899, 10.438, 14.253], [0.056, 0.469, 9.498], [9.567, 6.902, 5.58], [9.725, 3.964, 9.952], [8.027, 9.919, 11.262], [8.005, 6.765, 11.1], [9.976, 4.324, 5.549], [4.895, 9.647, 8.269], [7.15, 6.618, 8.182], [6.222, 2.207, 5.388], [2.694, 4.399, 14.9], [1.168, 7.569, 10.473], [7.487, 4.775, 5.115], [0.604, 3.731, 7.673], [3.409, 4.463, 6.107], [5.507, 8.925, 6.951], [6.265, 3.812, 5.674], [4.696, 2.532, 10.798], [2.532, 0.144, 14.457], [0.049, 7.833, 7.97], [0.047, 1.578, 16.45], [2.859, 7.511, 6.569], [6.78, 6.002, 11.689], [9.984, 9.557, 5.969], [8.791, 6.206, 14.598], [9.77, 0.587, 6.462], [8.927, 3.678, 21.871], [1.934, 8.929, 21.878], [7.177, 10.342, 22.356], [3.677, 1.283, 23.885], [8.262, 2.448, 17.797], [0.383, 0.446, 18.164], [3.806, 0.88, 18.473], [5.429, 2.43, 23.459], [0.195, 4.772, 20.201], [5.284, 5.05, 18.415], [3.683, 8.974, 23.836], [8.988, 8.782, 19.72], [8.94, 4.973, 18.285], [1.93, 6.207, 22.068], [7.18, 6.533, 23.88], [2.337, 6.867, 18.375], [7.179, 5.092, 22.354], [1.93, 3.679, 21.873], [7.129, 6.442, 16.525], [5.432, 3.676, 21.872], [3.678, 10.342, 22.359], [7.162, 4.845, 20.183], [8.929, 8.927, 21.874], [8.833, 2.466, 15.927], [0.181, 6.533, 23.882], [5.428, 0.955, 22.07], [7.18, 1.284, 23.88], [10.353, 3.862, 15.372], [7.214, 6.171, 18.581], [3.531, 4.863, 20.14], [8.928, 2.43, 23.456], [3.68, 3.725, 23.83], [5.182, 7.431, 18.098], [1.931, 7.678, 23.46], [1.93, 0.957, 22.07], [0.179, 1.285, 23.883], [3.681, 6.531, 23.881], [0.266, 7.522, 19.806], [8.874, 7.503, 18.119], [1.987, 1.833, 18.205], [0.179, 10.344, 22.358], [3.68, 5.092, 22.354], [0.27, 6.018, 18.432], [5.556, 10.146, 18.252], [5.37, 3.48, 19.769], [1.757, 3.308, 19.694], [3.252, 7.018, 14.572], [0.964, 6.061, 13.742], [7.199, 2.32, 20.143], [5.43, 7.679, 23.456], [1.929, 2.43, 23.458], [0.178, 8.975, 23.834], [5.462, 8.794, 19.762], [3.76, 10.089, 20.211], [7.181, 10.085, 20.265], [8.929, 0.954, 22.068], [2.05, 8.58, 19.777], [5.428, 8.927, 21.871], [7.11, 0.944, 18.69], [0.003, 8.603, 14.261], [5.43, 6.204, 22.066], [10.456, 2.218, 19.59], [7.177, 8.976, 23.83], [0.196, 9.396, 16.86], [7.179, 3.726, 23.832], [3.845, 7.533, 20.236], [0.176, 3.726, 23.829], [0.179, 5.094, 22.355], [8.93, 7.679, 23.459], [8.93, 6.206, 22.068], [3.64, 2.342, 19.955], [8.891, 3.482, 19.712], [9.052, 8.377, 15.972], [5.241, 7.564, 15.692], [7.864, 0.947, 15.105], [7.165, 7.606, 19.957], [3.747, 1.407, 16.355], [8.806, 10.3, 18.314], [5.476, 2.151, 18.261], [10.396, 5.547, 15.054], [1.874, 2.878, 16.197], [2.242, 9.837, 18.209], [0.156, 7.721, 12.322], [5.345, 0.442, 14.318], [0.267, 10.0, 20.106], [6.607, 4.187, 12.826], [7.495, 10.431, 12.706], [3.934, 6.235, 18.963], [6.066, 5.868, 14.342], [1.489, 4.353, 17.969], [8.622, 3.628, 12.438], [1.816, 8.837, 15.526], [0.277, 6.59, 16.392]]}, "structure_after_r2SCAN": {"cell_angstrom": [10.5, 10.5, 29.0], "elements": "O O O O O O Si O Si Si Si O O O O O Si Si Si O O O O O O Si Si Si O O O Si O O O O Si O O O O Si O O O O Si Si O O Si Si O O Si O O O O O Si Si Si Si O O O Si O O O Si O O Hf O O Hf Hf Hf O O O Hf O O O O Hf O O O Hf O O Hf O O O O Hf O Hf O O Hf O O O O O O Hf Hf Hf O Hf Hf O O O Hf Hf O Hf O O O Hf O Hf O O O O O O O O Hf Hf O O Hf Ho Ho O O O O O Ge Ho O Ho O O Ho O Ge O O O Ho O", "tags": "010001100100101110101101100111011110100001101111011100001100000110101010222211121121122122122121222111221222211122111111122211121211212121222211111111111111111111111", "positions_angstrom": [[2.609, 7.785, 8.153], [5.84, 2.685, 12.065], [5.663, 5.964, 8.37], [4.306, 8.141, 6.204], [8.296, 1.01, 6.041], [9.519, 6.048, 11.509], [7.972, 5.972, 15.001], [8.242, 5.737, 7.365], [5.286, 4.387, 8.303], [9.924, 4.404, 11.584], [10.488, 8.053, 6.318], [6.395, 3.799, 7.294], [3.327, 2.944, 11.418], [2.153, 3.563, 5.584], [5.275, 3.709, 9.75], [1.322, 9.87, 9.188], [2.43, 4.287, 11.361], [8.825, 5.439, 5.878], [1.294, 8.237, 8.982], [3.838, 4.085, 7.642], [4.829, 1.132, 10.102], [3.291, 5.512, 12.043], [0.274, 1.742, 5.874], [8.396, 8.303, 11.609], [8.109, 4.376, 15.163], [6.728, 1.001, 6.371], [0.624, 3.317, 6.119], [4.442, 0.609, 14.96], [7.928, 7.023, 9.509], [9.617, -0.103, 10.599], [6.477, 1.127, 7.999], [5.764, 0.232, 9.147], [0.965, 4.219, 12.127], [6.949, 10.046, 10.081], [7.523, 9.339, 14.9], [6.797, 8.0, 7.389], [0.721, 3.47, 9.251], [1.538, 8.068, 5.8], [9.853, 0.628, 8.069], [2.889, 5.972, 6.129], [6.051, 10.086, 5.947], [3.13, 6.05, 13.6], [0.86, 1.902, 9.712], [4.785, 4.361, 5.225], [4.504, 9.636, 15.684], [1.96, 4.382, 9.801], [7.4, 10.776, 14.127], [0.171, 0.46, 9.427], [9.567, 6.902, 5.58], [9.872, 3.969, 10.021], [8.142, 9.916, 11.156], [8.055, 6.736, 11.063], [9.976, 4.324, 5.549], [4.895, 9.647, 8.269], [7.15, 6.618, 8.182], [6.222, 2.207, 5.388], [3.243, 4.824, 14.611], [1.173, 7.662, 10.458], [7.487, 4.775, 5.115], [0.604, 3.731, 7.673], [3.409, 4.463, 6.107], [5.507, 8.925, 6.951], [6.265, 3.812, 5.674], [4.825, 2.589, 10.855], [3.083, 0.489, 14.112], [0.049, 7.833, 7.97], [0.691, 1.972, 16.138], [2.859, 7.511, 6.569], [6.904, 5.828, 11.595], [9.984, 9.557, 5.969], [9.367, 6.56, 14.283], [9.77, 0.587, 6.462], [9.596, 4.098, 21.572], [2.603, 9.35, 21.579], [7.846, 10.763, 22.058], [4.346, 1.704, 23.586], [8.965, 2.798, 17.498], [1.059, 0.818, 17.831], [4.437, 1.299, 18.192], [6.098, 2.85, 23.16], [0.854, 5.196, 19.911], [5.952, 5.466, 18.117], [4.352, 9.395, 23.538], [9.647, 9.194, 19.446], [9.59, 5.353, 17.994], [2.599, 6.628, 21.77], [7.849, 6.954, 23.582], [2.976, 7.265, 18.121], [7.848, 5.513, 22.056], [2.599, 4.1, 21.575], [7.821, 6.95, 16.273], [6.101, 4.096, 21.573], [4.348, 10.762, 22.061], [7.821, 5.247, 19.892], [9.598, 9.347, 21.576], [9.465, 2.847, 15.612], [0.85, 6.954, 23.584], [6.097, 1.376, 21.772], [7.848, 1.705, 23.582], [10.951, 4.277, 15.147], [7.889, 6.565, 18.306], [4.199, 5.285, 19.847], [9.597, 2.851, 23.157], [4.35, 4.145, 23.532], [5.791, 7.855, 17.804], [2.6, 8.099, 23.162], [2.599, 1.377, 21.771], [0.848, 1.705, 23.584], [4.35, 6.952, 23.582], [0.935, 7.945, 19.571], [9.597, 7.855, 17.91], [2.609, 2.259, 17.936], [0.848, 10.764, 22.06], [4.349, 5.513, 22.056], [0.911, 6.451, 18.178], [6.201, 10.552, 17.934], [6.036, 3.884, 19.463], [2.399, 3.725, 19.403], [3.84, 7.394, 14.172], [1.481, 6.536, 13.511], [7.855, 2.716, 19.818], [6.099, 8.1, 23.158], [2.598, 2.85, 23.16], [0.848, 9.396, 23.535], [6.116, 9.217, 19.462], [4.462, 10.517, 19.931], [7.865, 10.51, 19.946], [9.598, 1.374, 21.77], [2.712, 8.976, 19.509], [6.097, 9.348, 21.573], [7.765, 1.338, 18.354], [0.343, 9.03, 14.013], [6.099, 6.625, 21.767], [11.11, 2.634, 19.326], [7.846, 9.396, 23.532], [0.978, 9.772, 16.533], [7.848, 4.147, 23.534], [4.516, 7.946, 19.963], [0.845, 4.147, 23.531], [0.848, 5.515, 22.057], [9.599, 8.1, 23.161], [9.599, 6.626, 21.77], [4.297, 2.77, 19.652], [9.545, 3.87, 19.415], [9.646, 8.887, 15.874], [5.791, 7.959, 15.476], [8.42, 1.315, 14.874], [7.807, 8.02, 19.65], [4.247, 1.784, 16.079], [9.427, 10.582, 17.886], [6.133, 2.56, 17.947], [10.964, 5.956, 14.834], [2.458, 3.321, 15.956], [2.89, 10.294, 18.031], [0.12, 7.91, 12.234], [5.879, 0.82, 14.202], [0.87, 10.427, 19.799], [6.865, 4.23, 12.97], [7.831, 10.638, 12.555], [4.59, 6.652, 18.681], [6.606, 6.217, 14.208], [2.121, 4.767, 17.675], [8.897, 3.706, 12.563], [2.326, 9.146, 14.949], [0.854, 7.025, 16.132]]}, "notes_on_the_results": {"known_limit": "Where our DFT code holds a lanthanide's 4f shell in the core, it uses pslibrary's PAW files with an added f projector. That projector was set by agreement with VASP, so a repeat in VASP isn't wholly independent. "}, "run_times": ["melt and quench of 2 cells with the learned potential PET-MAD, 64 runs (165 atoms): 2,125 to 6,753 s each on 4 vCPUs (AMD EPYC, Intel Xeon).", "r²SCAN relaxation in our DFT code, 128 runs (165 atoms): 125 to 867 s each on 16 vCPUs (AMD EPYC, Intel Xeon).", "HSE06 single point in our DFT code, 4 runs (165 atoms): 452 to 1,089 s each on 16 vCPUs (AMD EPYC, Intel Xeon)."]}